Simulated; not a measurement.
{"formula": "Tl5AcS4", "space_group": "C2/m", "property": "band gap", "method": {"name": "HSE06, without phonons or spin–orbit coupling, but for the values that name the coupling", "program": "dft", "known_error": "In our tests on 150 semiconductors to which it gave 1 to 4 eV, HSE06 missed the measured gap by 0.3 eV on average, and was up to about 1 eV too narrow in ionic ones."}, "notes": ["HSE06's band edges were sought on its k-mesh, at points where the ground state's bands lie at or near their edges, and where its own levels pointed to a narrower gap. So a place that symmetry doesn't fix is usually taken from those bands, and is only rough.", "The change that spin–orbit coupling makes to the gap is from HSE06 made self-consistent with it.", "In our tests on 16 gaps under 4 eV, HSE06 with the coupling was 0.2 eV narrower than measured on average, and it can be 1 eV narrower in an ionic crystal.", "Coordinates of k are in the reciprocal axes of the conventional cell."], "values": {"band_gap_eV": 1.0, "gap_type": "indirect", "valence_top_at": "zone-boundary point k = (1, 0, −0.5)", "conduction_bottom_at": "near k = (0.69, 0.42, −0.2)", "least_direct_gap_eV": 1.87, "least_direct_gap_at": "zone-boundary point k = (1, 0, −0.5)", "band_gap_with_spin_orbit_eV": 0.88, "least_direct_gap_with_spin_orbit_eV": 1.64}, "structure": {"cell": {"a": 18.446, "b": 4.327, "c": 8.291, "beta": 114.91}, "sites": [["Tl", "2a", 0, 0, 0], ["Tl", "4i", 0.2942, 0, 0.1878], ["Tl", "4i", 0.3467, 0, 0.7103], ["Ac", "2c", 0, 0, 0.5], ["S", "4i", 0.1669, 0, 0.5399], ["S", "4i", 0.4537, 0, 0.2282]], "relaxed_in": "r²SCAN+rVV10", "starting_structure": "a calculated one from the Alexandria database"}, "ground_state": {"method": "r²SCAN+rVV10", "program": "dft", "energy_above_hull_meV_per_atom": 35, "band_gap_eV": 0.81, "band_gap_with_spin_orbit_eV": 0.69, "magnetic_order": "none"}, "run_times": {"this_property": ["HSE06 single point with band energies (10 atoms, 80 k-points, bands at 6 k-points): 29 s on 32 vCPUs (Intel Xeon).", "HSE06 single point with band energies (10 atoms, 15 k-points, bands at 3 k-points): 12 s on 16 vCPUs (AMD EPYC).", "HSE06+SOC single point with band energies (10 atoms, 15 k-points, bands at 3 k-points): 6.4 min on 32 vCPUs (Intel Xeon).", "Together these used 3.7 vCPU-hours."]}}